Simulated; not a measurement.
{"formula": "LiTl(NO3)2", "space_group": "C2/c", "property": "spin–orbit splittings at the band edges", "method": {"name": "r²SCAN with spin–orbit coupling", "program": "dft", "known_error": "In our tests on 11 semiconductors with no atom heavier than tellurium, r²SCAN's split-off energies were typically 5% under the measured ones (in Carrier and Wei, arXiv:cond-mat/0403409), while its gaps are usually too narrow, and its spin splittings have had only one test against measurement (Sakano et al., arXiv:1205.3005)."}, "notes": ["The bands, and so the gap, were made self-consistent with spin–orbit coupling, with no atom moved.", "The crystal has an inversion, which with time reversal keeps every level twofold, so no band's spins are split.", "Coordinates of k are in the reciprocal axes of the conventional cell.", "The remaining notes are on the crystal's structure and ground state.", "The gap in r²SCAN is typically 20 to 30% too narrow, by our tests."], "values": {"r²SCAN_gap_without_the_coupling_eV": 3.56, "r²SCAN_gap_with_the_coupling_eV": 3.47, "valence_top_at": "zone-boundary point k = (0.5, 0.5, 0)", "conduction_bottom_at": "Γ", "valence_spin_splitting_meV": 0, "valence_spin_splitting_coefficient_α_eV_Å": 0, "conduction_spin_splitting_meV": 0, "conduction_spin_splitting_coefficient_α_eV_Å": 0}, "structure": {"cell": {"a": 8.692, "b": 9.993, "c": 6.346, "beta": 107.87}, "sites": [["Li", "4e", 0, 0.1206, 0.25], ["Tl", "4e", 0, 0.5994, 0.25], ["N", "8f", 0.1995, 0.1182, 0.7236], ["O", "8f", 0.0814, 0.1679, 0.5771], ["O", "8f", 0.178, 0.3128, 0.1896], ["O", "8f", 0.194, 0.0007, 0.2843]], "relaxed_in": "r²SCAN", "starting_structure": "a calculated one from the Alexandria database"}, "ground_state": {"method": "r²SCAN", "program": "dft", "energy_above_hull_meV_per_atom": 20, "magnetic_order": "none"}, "notes_on_the_results": {"notes": ["Without the coupling, the conduction edge at Γ has three levels within 368 meV. With it, the second pair of levels there lies 176 meV higher than the first, and the third 433 meV higher. The closest fit to one threefold level has a split-off energy of 195 meV. That doesn't count as a value, since levels so far apart may be unrelated, and fit by chance.", "Without the coupling, the valence edge isn't a threefold level that lies clear of the other bands, so it gets no split-off energy."]}, "run_times": {"this_property": ["r²SCAN+SOC single point with band energies (20 atoms, 40 k-points, with a search for the band edges over many further k-points): 17 s on 16 vCPUs (Intel Xeon)."]}}